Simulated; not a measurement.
{"formula": "SrCu2O3", "space_group": "Cmmm", "property": "band gap", "method": {"name": "HSE06, without phonons or spin–orbit coupling", "program": "dft", "known_error": "In our tests on nine magnetic oxides of copper, HSE06's gap was always wider than the measured one, by 1.4 eV on average."}, "notes": ["Whether the gap is direct is judged in the zone of the magnetic cell, which is twice as large as the crystal's primitive cell and folds its bands.", "Excitations within a partly filled d shell can absorb light far below this gap.", "The remaining notes are on the crystal's structure and ground state.", "The measured crystal that matches it was made under high pressure, and may be only metastable at normal pressure.", "r²SCAN can choose the wrong magnetic order, or give one to a crystal that really has none."], "values": {"band_gap_eV": 2.95, "gap_type": "indirect", "least_direct_gap_eV": 3.52, "sizes_of_the_largest_moments_within_atomic_spheres_μB": {"Cu": 0.67}}, "structure": {"cell": {"a": 3.919, "b": 11.526, "c": 3.504}, "sites": [["Sr", "2a", 0, 0, 0], ["Cu", "4j", 0, 0.3347, 0.5], ["O", "2c", 0.5, 0, 0.5], ["O", "4j", 0, 0.1704, 0.5]], "relaxed_in": "r²SCAN", "starting_structure": "a measured one from the Crystallography Open Database"}, "ground_state": {"method": "r²SCAN", "program": "dft", "energy_above_hull_meV_per_atom": 8, "band_gap_eV": 1.03, "magnetic_order": "antiferromagnetic"}, "run_times": {"this_property": ["HSE06 single point with band energies (12 atoms, 45 k-points, bands at 6 k-points, spin-polarised): 2.8 min on 16 vCPUs (AMD EPYC)."]}}